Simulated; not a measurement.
{"formula": "YScSi2O7", "space_group": "C2", "property": "spin–orbit splittings at the band edges", "method": {"name": "r²SCAN with spin–orbit coupling", "program": "dft", "known_error": "In our tests on 11 semiconductors with no atom heavier than tellurium, r²SCAN's split-off energies were typically 5% under the measured ones (in Carrier and Wei, arXiv:cond-mat/0403409), while its gaps are usually too narrow, and its spin splittings have had only one test against measurement (Sakano et al., arXiv:1205.3005)."}, "notes": ["The bands, and so the gap, were made self-consistent with spin–orbit coupling, with no atom moved.", "Coordinates of k are in the reciprocal axes of the conventional cell.", "The remaining notes are on the crystal's structure and ground state.", "The gap in r²SCAN is typically 20 to 30% too narrow, by our tests."], "values": {"r²SCAN_gap_without_the_coupling_eV": 5.29, "r²SCAN_gap_with_the_coupling_eV": 5.29, "valence_top_at": "Γ", "conduction_bottom_at": "zone-boundary point k = (0, 1, 0)", "valence_spin_splitting_meV": 0, "valence_spin_splitting_coefficient_α_eV_Å": "under 0.05", "conduction_spin_splitting_meV": 0, "conduction_spin_splitting_coefficient_α_eV_Å": "under 0.05"}, "structure": {"cell": {"a": 6.716, "b": 8.68, "c": 4.683, "beta": 101.65}, "sites": [["Y", "2a", 0, 0, 0], ["Sc", "2a", 0, 0.3885, 0], ["Si", "4c", 0.2197, 0.7048, 0.4138], ["O", "2b", 0, 0.7426, 0.5], ["O", "4c", 0.1169, 0.2, 0.2804], ["O", "4c", 0.2144, 0.546, 0.2268], ["O", "4c", 0.2437, 0.3515, 0.7873]], "relaxed_in": "r²SCAN", "starting_structure": "a calculated one from the Materials Project"}, "ground_state": {"method": "r²SCAN", "program": "dft", "energy_above_hull_meV_per_atom": 0, "magnetic_order": "none"}, "notes_on_the_results": {"notes": ["Without the coupling, neither edge is a threefold level that lies clear of the other bands, so no split-off energy is given.", "Spins at the valence edge: the band's two branches lie within 1 meV of each other. Near Γ they have no splitting that is linear in k, or one with a coefficient under 0.05 eV Å.", "Spins at the conduction edge: the band's two branches lie within 1 meV of each other. Near the zone-boundary point k = (0, 1, 0) they have no splitting that is linear in k, or one with a coefficient under 0.05 eV Å."]}, "run_times": {"this_property": ["r²SCAN+SOC single point with band energies (11 atoms, 75 k-points, with a search for the band edges over many further k-points): 20 s on 16 vCPUs (AMD EPYC)."]}}